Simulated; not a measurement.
{"formula": "SrFeO2", "space_group": "P4/mmm", "property": "effective masses", "method": {"name": "r²SCAN+U without spin–orbit coupling or phonons, as the bare bands' conductivity masses, averaged over each edge's carriers at 300 K", "program": "The DFT code and BoltzTraP2 26.3.1", "known_error": "We have no test on magnets, whose masses depend strongly on the functional and the U."}, "notes": ["A carrier's mass is the harmonic mean over directions.", "The distance to the next band is the least at one k-point, among the states within 0.1 eV of the edge.", "The moments are held in their order, which a real crystal may have lost at 300 K. Another order, even of nearly the same energy, can halve or double a heavy mass.", "Values are capped at 50 mₑ. A heavier mass is only rough, and the interpolation's noise can make it far too light.", "These masses can depend strongly on the U, and with the same U two codes differed by a quarter in one of our tests. Real carriers in such a crystal may hop as small polarons, which are left out.", "The remaining notes are on the crystal's structure and ground state.", "In our tests on oxides, the gap in r²SCAN with a U missed measured ones by 0.5 eV on average, and was about as often too wide as too narrow.", "r²SCAN+U can choose the wrong magnetic order, or give one to a crystal that really has none."], "caution": "Some of these results are doubtful; see the notes after them.", "values": {"electron_mass_mₑ": 0.37, "electron_masses_by_direction_mₑ": {"in the ab plane": 0.64, "along c": 0.2}, "electron_density_of_states_mass_mₑ": 0.43, "effective_density_of_conduction_states_at_300_K_per_cm3": 7.1e+18, "distance_to_the_next_conduction_band_of_its_spin_eV": 1.23, "hole_mass_mₑ": 0.86, "hole_masses_by_direction_mₑ": {"in the ab plane": 0.58, "along c": "over 50"}, "hole_density_of_states_mass_mₑ": 5.7, "effective_density_of_valence_states_at_300_K_per_cm3": 3.4e+20, "distance_to_the_next_valence_band_of_its_spin_eV": 0.54}, "structure": {"cell": {"a": 4.006, "c": 3.456}, "sites": [["Sr", "1a", 0, 0, 0], ["Fe", "1d", 0.5, 0.5, 0.5], ["O", "2e", 0, 0.5, 0.5]], "relaxed_in": "r²SCAN+U (U = 2.5 eV on Fe)", "starting_structure": "a measured one from the Crystallography Open Database"}, "ground_state": {"method": "r²SCAN+U", "program": "dft", "energy_above_hull_meV_per_atom": 26, "magnetic_order": "antiferromagnetic"}, "notes_on_the_results": {"notes": ["Holes: 0.58 mₑ in the ab plane and 1800 along c, with a harmonic mean of 0.86. Their density-of-states mass, with all bands and valleys, is 5.67 mₑ. At the edge's own wavevector, the next band of its spin lies 1.00 eV lower. Among the states within 0.1 eV of the edge, that vertical distance falls to about 0.54 eV.", "The gap of these bands, 1.12 eV, is well under HSE06's, 1.88, but HSE06 can overstate the gaps of such compounds, so either may be the nearer.", "The magnetic cell is twice as large as the crystal's primitive cell. That folds the bands, so the next band can be the same one, brought from another wavevector.", "The remaining notes are on the crystal's structure and ground state.", "The lowest calculated mixture of competing phases rests on the fitted energy of Fe, with which that metal's compounds are usually off by 0.1 eV for each of its atoms, and seldom by over 0.3. Alloys and other metal-rich compounds of Fe are left out in r²SCAN+U, and one of them might lower the mixture."]}, "run_times": {"this_property": ["r²SCAN+U single point with band energies (8 atoms, 7×7×7 k-mesh, bands at 59 k-points, spin-polarised): 10 s on 4 vCPUs (AMD EPYC).", "r²SCAN+U single point with band energies, 5 runs (8 atoms, 7×7×7 k-mesh, spin-polarised): from 7 s (bands at 256 k-points) to 15 s (bands at 320 k-points) on 16 vCPUs (AMD EPYC), summing to 49 s.", "BoltzTraP2, band interpolation and Boltzmann transport (8 atoms, 4 bands, 613 irreducible k-points): 34 s on 4 vCPUs (AMD EPYC).", "Together these used 16 vCPU-minutes."]}}